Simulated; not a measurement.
{"formula": "LiRaPO4", "space_group": "P31c", "property": "band gap", "method": {"name": "HSE06, without phonons or spin–orbit coupling, but for the values that name the coupling", "program": "dft"}, "notes": ["The change that spin–orbit coupling makes to the gap is from HSE06 made self-consistent with it.", "The remaining notes are on the crystal's structure and ground state.", "Nearly all the compounds of Ra from which the hull is built are copies of like elements' compounds, so a missing competing phase is likelier than usual."], "structure": {"cell": {"a": 5.191, "c": 8.842}, "sites": [["Li", "2b", "1/3", "2/3", 0], ["Ra", "2a", 0, 0, 0.1899], ["P", "2b", "1/3", "2/3", 0.3938], ["O", "2b", "1/3", "2/3", 0.2183], ["O", "6c", 0.05, 0.3857, 0.4483]], "relaxed_in": "r²SCAN", "starting_structure": "a guess, made by putting other elements into another crystal's structure, with its cell estimated from like compounds, by learned potentials and a fit to DFT's volumes"}, "values": {"band_gap_eV": 6.06, "gap_type": "direct", "valence_top_at": "Γ", "conduction_bottom_at": "Γ", "least_direct_gap_eV": 6.06, "band_gap_with_spin_orbit_eV": 6.01, "least_direct_gap_with_spin_orbit_eV": 6.01}, "ground_state": {"method": "r²SCAN", "program": "dft", "energy_above_hull_meV_per_atom": 0, "band_gap_eV": 4.96, "band_gap_with_spin_orbit_eV": 4.92, "magnetic_order": "none"}, "notes_on_the_results": {"notes": ["The remaining notes are on the crystal's structure and ground state.", "The crystal's relaxation began in space group Cc with 14 atoms in the primitive cell, and ended within 0.03 Å of the higher symmetry of space group P31c."], "on_the_method": {"known_error": "In our tests on 19 crystals other than halides to which it gave over 6 eV, HSE06 missed the measured gap, mostly an edge of absorption, by 0.65 eV on average, and was usually too narrow."}}, "run_times": {"this_property": ["HSE06 single point with band energies (14 atoms, 30 k-points, bands at 4 k-points): 13 s on 16 vCPUs (AMD EPYC).", "HSE06 single point (14 atoms, 24 k-points): 15 s on 16 vCPUs (Intel Xeon).", "HSE06+SOC single point (14 atoms, 24 k-points): 2.2 min on 32 vCPUs (Intel Xeon).", "Together these used 78 vCPU-minutes."]}}